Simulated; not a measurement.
{"formula": "KBaUO4", "space_group": "I4mm", "property": "relaxed structure and formation energy", "method": {"name": "r²SCAN+U (U = 1 eV on uranium)", "program": "dft", "known_error": "On oxides and halides of Ce and uranium in our tests, it missed measured formation enthalpies by 0.04 eV per atom on average."}, "notes": ["A learned potential took the relaxation's first steps, and DFT finished it. No distortion of lower symmetry was looked for, except any that an order of spins or orbitals brings, so the crystal may be unstable against one.", "The values with spin–orbit coupling rest on a further run, with no atom moved and the spins started along c. All the others leave it out.", "The hull is built from a list of measured and predicted phases of these elements, in the same method. Most of those were relaxed by a learned potential and then loosely by DFT, which in a few left the potential's cell as it was.", "The energies of the metals with a U, and of O₂, F₂ and Cl₂, each have a shift that is fitted to measured formation enthalpies.", "A label such as O1 counts that element's sites, in the structure's order.", "The formation energy is relative to bcc K, bcc Ba, uranium's fitted energy and O₂'s fitted energy.", "Our list of phases has no other structure of this formula, so none was compared.", "The moments on uranium are the spins alone, without the orbital moment, which opposes the spin and is usually as large or larger. The real moments on uranium, and their order, may be quite different, or they may vanish.", "Uranium has no stable isotope, so this crystal is radioactive.", "Its gap is called direct or indirect in the zone of the magnetic cell, which is twice as large as the crystal's primitive cell and folds its bands.", "The formation energy isn't corrected for spin–orbit coupling.", "In our tests on UO₂, CeO₂ and CeF₃, the gap in r²SCAN+U was about 1 to 3 eV too narrow (against the measured gaps in Chen and Kaltsoyannis, J. Phys. Chem. C 126, 11426, 2022; Lukens et al., Chemical Science, 2023; and Itoh et al., Journal of Luminescence, 2009).", "With spin–orbit coupling a gap in r²SCAN+U is usually too narrow, so it needn't be nearer the real one than the gap without.", "r²SCAN+U can choose the wrong magnetic order, or give one to a crystal that really has none."], "caution": "Some of these results are doubtful; see the notes after them.", "values": {"formation_energy_eV_per_atom": -3.147, "energy_above_hull_meV_per_atom": 0, "band_gap_eV": 2.37, "gap_is_direct": false, "least_direct_gap_eV": 2.4, "density_g_per_cm3": 6.2, "volume_Å3_per_atom": 18.32, "magnetic_order": "antiferromagnetic", "kind_of_order_is_decided_in_this_method": true, "net_moment_μB_per_formula_unit": 0.0, "band_gap_with_spin_orbit_eV": 1.97, "dimensions_of_bonding": 3, "is_polar": true, "nearest_neighbours_Å": {"U–O": 2.05, "Ba–O": 2.57, "K–O": 2.65}, "neighbours": {"K": "9 O (1 at 2.65, 4 at 3.02 and 4 at 3.11 Å)", "Ba": "9 O (1 at 2.57, 4 at 2.90 and 4 at 3.11 Å)", "U": "6 O (1 at 2.05, 1 at 2.08 and 4 at 2.20 Å) [UO₆ octahedron, angles 86 to 94°]", "O1": "1 U at 2.05 Å, 1 Ba at 2.57 Å and 4 K at 3.11 Å", "O2": "1 U at 2.08 Å, 1 K at 2.65 Å and 4 Ba at 3.11 Å", "O3": "2 U at 2.20 Å (172° apart), 2 Ba at 2.90 Å and 2 K at 3.02 Å"}, "shortest_distances_of_other_pairs_Å": {"K–U": 3.66, "Ba–U": 3.71, "K–Ba": 3.97}, "lowest_mixture_of_other_formulas": [{"formula": "K2BaU2O7", "space_group": "I4/mmm", "share_of_atoms": 0.343, "formation_energy_eV_per_atom": -3.163, "structure_is_from": "Alexandria"}, {"formula": "K3Ba2UO6", "space_group": "C2/m", "share_of_atoms": 0.343, "formation_energy_eV_per_atom": -2.719, "structure_is_from": "Alexandria"}, {"formula": "Ba2U2O7", "space_group": "Imma", "share_of_atoms": 0.314, "formation_energy_eV_per_atom": -3.538, "structure_is_from": "the Materials Project"}], "energy_above_that_mixture_meV_per_atom": -19}, "structure": {"cell": {"a": 4.391, "c": 13.302}, "sites": [["K", "2a", 0, 0, 0], ["Ba", "2a", 0, 0, 0.2983], ["U", "2a", 0, 0, 0.645], ["O", "2a", 0, 0, 0.4913], ["O", "2a", 0, 0, 0.801], ["O", "4b", 0, 0.5, 0.1559]], "relaxed_in": "r²SCAN+U (U = 1 eV on uranium)", "before_relaxation": {"source": "a calculated one from the Alexandria database", "space_group": "I4mm", "cell": {"a": 4.418, "c": 13.441}, "sites": [["K", "2a", 0, 0, 0], ["Ba", "2a", 0, 0, 0.2981], ["U", "2a", 0, 0, 0.6459], ["O", "2a", 0, 0, 0.4934], ["O", "2a", 0, 0, 0.8009], ["O", "4b", 0, 0.5, 0.1566]]}}, "notes_on_the_results": {"notes": ["Through its 9 O, Ba shares faces with 4 Ba and 4 U, and corners with 4 Ba and 1 U. Through its 6 O, U shares faces with 4 Ba, and corners with 1 Ba and 4 U (U–O–U 172°). That count leaves out K.", "The relaxed crystal is itself among the listed phases, one from Alexandria.", "Occupations of the f shells' natural orbitals, out of 1 for each spin, with U = 1 eV on uranium: U, majority 1.00, 0.32, 0.19 × 2, 0.09 × 2, 0.06 and minority 0.25, 0.15 × 2, 0.08 × 2, 0.06, 0.00. These 5f orbitals are found without spin–orbit coupling, which would mix them, so the real states are combinations of them.", "The electrons with a U may settle in several states, and this is the lowest that a search found in this cell."]}, "run_times": {"relaxation_and_ground_state": ["The learned potential PET-OMat, first guess at the structure, which DFT may not use (7 atoms): 12 s on 4 vCPUs (AMD EPYC).", "r²SCAN+U single point, 11 runs: from 10 s (7 atoms, 64 k-points, light settings) to 64 s (7 atoms, 288 k-points, spin-polarised) on 4 vCPUs (Intel Xeon), summing to 6.5 min.", "r²SCAN+U single point (14 atoms, 144 k-points, spin-polarised): 32 s on 16 vCPUs (Intel Xeon).", "r²SCAN+U search for the lowest filling of the orbitals, 2 runs (spin-polarised, light settings): 41 s (14 atoms, 3×3×3 k-mesh) and 56 s (7 atoms, 32 k-points) on 4 vCPUs (Intel Xeon).", "r²SCAN+U relaxation (7 atoms, 72 k-points, spin-polarised, 7 steps): 85 s on 4 vCPUs (Intel Xeon).", "r²SCAN+U single point with band energies, 2 runs (14 atoms, 144 k-points, spin-polarised): 64 s (bands at 23 k-points) and 99 s (bands at 63 k-points) on 16 vCPUs (Intel Xeon).", "r²SCAN+U single point with band energies (14 atoms, 36 k-points, bands at 11 k-points, spin-polarised): 68 s on 4 vCPUs (Intel Xeon).", "r²SCAN+U+SOC single point with band energies, 2 runs (14 atoms, 36 k-points): 98 s (bands at 11 k-points) and 5.9 min (with a search for the band edges over many further k-points) on 16 vCPUs (Intel Xeon).", "Together these used 3.6 vCPU-hours."]}}